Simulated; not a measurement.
{"formula": "Na3LiZr2Se6", "space_group": "C2/m", "property": "elastic stiffness", "method": {"name": "r²SCAN, from the stresses under strains of about 1% with the atoms relaxed, at 0 K", "program": "dft", "known_error": "In our tests of r²SCAN on semiconductors and insulators without moments, the bulk modulus was typically 6% from the measured one (167 crystals), and the shear modulus 4%, mostly too high (57)."}, "notes": ["The constants are the independent ones, in Voigt's notation, with x along a and y in the plane of a and b.", "The first three moduli are a polycrystal's, as Hill's means of Reuss's and Voigt's bounds, and they give the sound speeds and the Debye temperature. The hydrostatic bulk modulus is a single crystal's, in the limit of zero pressure. The minimum conductivity is Cahill's estimate of what vibrations alone would carry in the same solid fully disordered, at high temperature, and isn't the crystal's.", "An elastically stable crystal can still have unstable vibrations.", "The remaining notes are on the crystal's structure and ground state.", "The gap in r²SCAN is typically 20 to 30% too narrow, by our tests."], "structure": {"cell": {"a": 6.844, "b": 11.856, "c": 7.225, "beta": 108.46}, "sites": [["Na", "2a", 0, 0, 0], ["Na", "4g", 0, 0.3378, 0], ["Li", "2d", 0, 0.5, 0.5], ["Zr", "4h", 0, 0.1676, 0.5], ["Se", "4i", 0.2274, 0, 0.7215], ["Se", "8j", 0.2476, 0.3267, 0.7218]], "relaxed_in": "r²SCAN", "starting_structure": "a calculated one, made by putting other elements into a structure from the Materials Project or the Crystallography Open Database and relaxing it with the learned potential PET-OMat"}, "values": {"bulk_modulus_GPa": 40.8, "shear_modulus_GPa": 26.7, "young_modulus_GPa": 65.8, "poisson_ratio": 0.23, "elastically_stable": true, "elastic_constants_GPa": {"C11": 83.7, "C12": 24.2, "C13": 20.9, "C22": 83.6, "C23": 21.6, "C33": 68.5, "C44": 25.5, "C55": 25.3, "C66": 28.7, "C15": -3.9, "C25": 4.9, "C35": 0.6, "C46": 5.0}, "density_g_per_cm3": 4.37, "hydrostatic_bulk_modulus_GPa": 40.6, "bulk_modulus_bounds_GPa": [40.6, 41.0], "shear_modulus_bounds_GPa": [26.3, 27.2], "universal_anisotropy_index": 0.18, "bulk_over_shear_modulus": 1.53, "young_moduli_along_x_y_z_GPa": [72.2, 71.5, 60.1], "linear_compressibilities_along_x_y_z_per_TPa": [7.3, 7.27, 10.1], "longitudinal_sound_speed_km_per_s": 4.18, "transverse_sound_speed_km_per_s": 2.47, "mean_sound_speed_km_per_s": 2.74, "debye_temperature_K": 286, "minimum_lattice_thermal_conductivity_W_per_m_K": 0.62}, "ground_state": {"method": "r²SCAN", "program": "dft", "energy_above_hull_meV_per_atom": 0, "magnetic_order": "none"}, "run_times": {"this_property": ["r²SCAN relaxation in a fixed cell for the elastic constants, 9 runs (12 atoms, 80 k-points): from 10 s to 56 s (both of those: 4 steps) on 16 vCPUs (Intel Xeon), summing to 3.1 min."]}}